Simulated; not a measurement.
{"formula": "Cs2Li2SnBr6", "space_group": "C2/m", "property": "refractive index and optical absorption", "method": {"name": "r²SCAN+rVV10 by independent particles, moved to HSE06's gap, without excitons, local fields, phonons or spin–orbit coupling", "program": "dft", "known_error": "In our tests on 54 crystals with direct gaps over 1.2 eV, it missed the refractive index measured below the gap by 3% on average, while Abbe numbers were about a quarter too high, and absorption near the edge was often only half the measured."}, "notes": ["The onsets share the error of HSE06's gap. In our tests on 31 oxides and halides of Zn, Cd, Ga, In, Ge, Sn or Sb, HSE06's gap was nearly always narrower than the measured one, by 0.55 eV on average.", "Coordinates of k are in the reciprocal axes of the conventional cell.", "The remaining notes are on the crystal's structure and ground state.", "The gap of a halide in r²SCAN+rVV10 is typically 25 to 35% too narrow, by our tests."], "caution": "Some of these results are doubtful; see the notes after them.", "structure": {"cell": {"a": 13.703, "b": 7.865, "c": 8.116, "beta": 116.59}, "sites": [["Cs", "4i", 0.2193, 0, 0.6895], ["Li", "4i", 0.4335, 0, 0.2573], ["Sn", "2a", 0, 0, 0], ["Br", "4i", 0.241, 0, 0.1554], ["Br", "8j", 0.0406, 0.2498, 0.2955]], "relaxed_in": "r²SCAN+rVV10", "starting_structure": "a calculated one from the Alexandria database"}, "values": {"refractive_index_at_long_wavelengths": 1.83, "electronic_permittivity": 3.36, "refractive_index_at_589_nm": 1.9, "refractive_index_at_589_nm_by_polarisation": {"at 8° from a": 1.87, "along b": 1.89, "nearly perpendicular to the ab plane": 1.92}, "birefringence_at_long_wavelengths": 0.043, "birefringence_at_589_nm": 0.05, "abbe_number": 18, "onset_of_direct_absorption_at_1_per_μm_eV": 3.96, "onset_above_band_gap_eV": 0.27, "onset_of_direct_absorption_at_10_per_μm_eV": 4.1, "direct_absorption_at_589_nm_per_μm": 0, "efficiency_of_an_ideal_solar_cell_0.5_μm_thick_by_direct_absorption_percent": 0.0}, "ground_state": {"method": "r²SCAN+rVV10", "program": "dft", "energy_above_hull_meV_per_atom": 66, "magnetic_order": "none"}, "notes_on_the_results": {"notes": ["Every transition is moved up by 0.49 eV, which makes the least direct gap 3.96 eV, as in HSE06. The band gap in HSE06 is 3.69 eV, and without phonons nothing is absorbed between the two.", "The transition across r²SCAN+rVV10's least direct gap, at the zone-boundary point k = (0.5, 0.5, 0), is allowed: its Kane energy 2|p|²/m is 1.66 eV, as a mean over polarisations.", "Some polarisation reaches 1 per μm at 3.96 eV, and at 4.08 eV all of them do, a spread of 0.12 eV. The first polarisation lies along b and the last nearly perpendicular to the ab plane, 90° apart.", "Up to 11 eV, the mean ε₂, smoothed by 0.1 eV, has peaks of 2.7 at 4.5 eV, 3.9 at 6.4 eV and 3.5 at 8.4 eV.", "Spin–orbit coupling, which is left out, narrows the least direct gap by 0.06 eV, and may move the onsets by as much."]}, "run_times": {"this_property": ["HSE06 single point with band energies (11 atoms, 16 k-points, bands at 6 k-points): 12 s on 16 vCPUs (Intel Xeon).", "r²SCAN+rVV10 single point with independent-particle optics (11 atoms, 48 k-points, 107 bands, k·p interpolation between the k-points): 50 s on 4 vCPUs (Intel Xeon).", "r²SCAN+rVV10 single point with independent-particle optics (11 atoms, 48 k-points, 1 k-point for the optics, 27 empty bands): 42 s on 4 vCPUs (Intel Xeon).", "Together these used 9.3 vCPU-minutes."]}}